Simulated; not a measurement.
{"title": "A matched pair for the selective deposition of HfO₂: HfCp₂Me₂, with BuPO₃H₂ as the inhibitor, on Cu(111) and on SiO₂", "precursor": "HfCp₂Me₂ [bis(cyclopentadienyl)dimethylhafnium]", "inhibitor": "BuPO₃H₂ [butylphosphonic acid]", "co-reactant": "H₂O [water]", "series": ["Selective deposition: each precursor, after BuPO₃H₂ [butylphosphonic acid], on two surfaces. The first is bare Cu(111), and the second is amorphous SiO₂ with 4.1 OH per nm²", "Selective deposition: HfCp₂Me₂ [bis(cyclopentadienyl)dimethylhafnium], after each inhibitor, on two surfaces. The first is bare Cu(111), and the second is amorphous SiO₂ with 4.1 OH per nm²"], "method": "Plane-wave PAW DFT, on periodic slabs. Learned potentials quenched any glass and proposed the poses and paths, and r²SCAN+rVV10 refined the lowest, so it gives the structures, bond lengths and charges. The other functionals' energies are single points on those structures, with hybrids only where the slab has a gap. A lower pose or path may exist, and only a few sorts of first reaction were searched. On a layer those were up to three sorts at what is left of the surface, and one attack on the inhibitor.", "known_errors": "Such calculations failed our test of whether they predict a measured selectivity. A kinetic rule, which we fixed beforehand, turned their energies into a call of growth on one surface, on the other, or with no selectivity. It was right for 22 of 50 published cases (44%), where always saying “no selectivity” is right for 25. Of the 25 selective cases it got 6 and had 3 backwards, and it called 9 of the other 25 selective. Where all the functionals agreed it was right for 19 of 38. On 24 further cases it got 11, as does that same guess. This tests the slabs, the energies and that rule together, and says nothing of any one energy's accuracy. The simpler comparisons of rates that are given here weren't tested themselves, and neither they nor the methods' agreement should be read as a forecast of whether or where a film grows. Each surface is one small, ideal patch, which is taken to stay as it is. A rate is that of the most reactive site that was found, however scarce, so a face with few such sites can seem as reactive as one with many. Steps, grain boundaries, dirt, later reactions, the precursor's decomposition in the gas and the growth of nuclei are left out, so a ratio of first steps' rates isn't a film's selectivity. This method's transition states missed our check against measurements: r²SCAN+rVV10 put 18 of 19, mostly of small molecules on silicon and metals, lower against the gas than experiments do, and was off by 0.38 eV on average (76% of their mean size, or 3.7 decades in a rate at 250 °C), and rev-vdW-DF2 by 0.30 eV (59%). A second check judged r²SCAN+rVV10's mean errors by pass marks that we fixed beforehand. Its measurements are mostly of small molecules, and its desorptions mostly of weakly bound ones, near 200 K. The 55 free-energy barriers to desorption from metals were 22% off, mostly too high, which passes, but is no better than guessing one value for all (rev-vdW-DF2 was 30% off, mostly too low, and misses). Without Au and Ag r²SCAN+rVV10's error is 32%, which would miss. The 31 on bare oxides and graphite were 18% off, which passes (rev-vdW-DF2 was 29% off, and misses). The 20 prefactors of desorption were 1.5 decades off, mostly too high, which only just passes, but is no better than guessing one value for all. The 16 free-energy barriers to a first reaction on metals were 26% off, mostly too low, which misses (rev-vdW-DF2 was 26% off, mostly too low, and misses). The 14 free-energy barriers to a layer's decomposition on metals were 51% off, mostly too high, which misses, and is no better than guessing one value for all (rev-vdW-DF2 was 50% off, and misses). The worst was four times too high, in a perfect layer that left its fragments no free site, and 3 more layers gave no value. The 10 chances that a precursor reacts at a collision were 4.2 decades off, too high in 8, which misses, and is no better than guessing one value for all (rev-vdW-DF2 was 4.0 decades off, too high in 8, and misses). About half of those references are our estimates from the dose that saturates a face, whereas the calculation is for its best site. The 12 chances that H₂ or CH₄ reacts at a collision with a metal were 1.6 decades off, too high in 12, which passes (rev-vdW-DF2 was 1.0 decades off, too high in 10, and passes). The 43 full layers' densities were 27% off, which misses. On metals the outcome was right for 42 of 43 molecules that react on heating, and 18 of 27 that leave whole, which misses. Another 5 of its slowest cases hadn't ended. No rate was checked for a precursor of Mo, Ru or Hf, on a native oxide, or for any precursor on a layer. The SiO₂ slab isn't in its lowest form. The values here count from the slab as it was prepared, unless they say otherwise.", "definitions": "Energies are electronic ones, in eV, with no zero-point term. A binding energy, a top and a reaction energy count from the surface and the molecule apart, and are negative where they lie lower. A reaction's top is its highest saddle, or what stands in for one, and its products may lie higher still. Its barrier is that top above the whole molecule's bound state, as it's given. No barrier was searched between that state and the gas or a path's start, so the desorption barrier is taken as the binding's size. A reaction's values are those of the site where its path was followed, and its product may lie lower at another. A table of the fastest reaction's rates takes each method's own fastest at each temperature. But on a layer each reaction's way in from the gas was followed too, and gives the top where it's the harder step. A layer's loss counts from the intact layer, with any co-reactant apart. It's that of one of the better-held molecules, so a weaker one may go sooner, and the last ones later. A method that has no value for it is given r²SCAN+rVV10's in the fates. Those and the uptakes are a freshly dosed layer's, before any co-reactant. A star marks what is bound to the surface, and ·H a molecule or ligand that has taken up a hydrogen.", "rates": {"about": "Rates are by transition-state theory, from each named method's energies on r²SCAN+rVV10's structures, with a value for each temperature. The spread is the range of the methods' logarithms. rev-vdW-DF2 and optB88-vdW are close kin, so their agreement shows little. Gases are ideal, with their translation, rigid rotation, symmetry number and spin. Calculated vibrations are r²SCAN+rVV10's harmonic ones, of the whole molecule and of the surface's light atoms that it engages. A small imaginary one counts as real, and any under 50 cm⁻¹ is raised to that. Estimated vibrations come from a rule of ours, which turns a gas's rigid motions into soft vibrations and is fitted to calculated ones, so their prefactors are only typical ones. On 919 calculated states, most of them outside that fit, it misses the free energy's thermal part by 12% on average (about 13-fold in a rate at 280 °C), and by far more with bulky ligands, so it's shifted to match a like calculated state where there is one. For a bulky precursor that is bonded or reacting on an insulator's layer, that shift instead comes from fits of ours to how tightly its structure is held, made on about 4,000 calculated states. With each face left out in turn, they miss those states' thermal part by 5% on average (about threefold in a rate at 250 °C). They're less sure in the most crowded states, and at a top that is no saddle. On a conductor's layer the same fits are used, and are less sure, since they were made on insulators. They're corrected there by half of their mean miss on the clean face, for that precursor or else for others. Every site is taken to cover 0.2 nm², to match the calculated one, to ignore its neighbours and to trap each molecule that strikes it while it's empty. Desorption follows from that by detailed balance. “At once” marks a constant over kT/h, about 10¹³ s⁻¹, where this theory fails and no spread is given. A reaction's rate is how fast an unreacted site is converted for good, if that were its only reaction. A product can fall back until its by-product leaves, or until a further step uses it up, which is assumed to take a second. Only the time that a site spends unreacted is counted, so a rate can exceed that step's. A layer's group that leaves as a molecule counts as lost only once it's in the gas. An H atom that splits off an arriving molecule on a metal is assumed not to return. The rate includes the wait for a molecule, so it can't exceed the collisions, and methods that all reach that limit may still differ on the barrier. Tunnelling, other conformers and a weakly bound molecule's free gliding are left out, so the spread isn't the whole error. These are single steps on an ideal face, and not rates of growth.", "celsius": [150, 250, 350], "pressures_Pa": {"precursor": 10, "inhibitor": 100, "co-reactant": 100}}, "surfaces": {"Cu(111)": {"is": "bare Cu(111)", "work_function_eV": {"r²SCAN+rVV10": 4.93}}, "SiO₂": {"is": "amorphous SiO₂ with 4.1 OH per nm²", "note": "This is one patch of 1.5 nm² of one glass, whose sites differ from each other and from other patches'. It has strained small rings, and hollows about 5 Å deep.", "slab's_band_edges_from_the_vacuum_eV": {"r²SCAN+rVV10": {"highest_filled": -8.15, "lowest_empty": -1.93}, "HSE06-D3(BJ)": {"highest_filled": -9.09, "lowest_empty": -1.75}}}}, "precursor_on_the_clean_surfaces": {"Cu(111)": {"cell": "0.88 nm², 64 atoms before the gas, 4×4 k-points and 510 eV", "whole_molecule": {"held_by": "no bond or hydrogen bond, going by distances", "shortest_distances_Å": {"its H to the face's Cu": 1.99}, "bader_charge_of_the_bound_molecule_e": 0.03, "binding_energy_eV": {"r²SCAN+rVV10": -0.93, "rev-vdW-DF2": -0.69, "optB88-vdW": -0.87, "spread": "0.24 eV (26%)"}, "vibrations": "calculated", "desorption": {"log10_prefactor_per_second_at_250_C": 17.3, "log10_rate_constant_per_second": {"r²SCAN+rVV10": [7.1, 9.0, 10.4], "rev-vdW-DF2": [9.9, 11.3, 12.3], "optB88-vdW": [7.8, 9.7, 10.9], "spread": [2.8, 2.3, 1.9]}}}, "fastest_reaction_by_r²SCAN+rVV10_at_250_C": {"equation": "HfCp₂Me₂ → C₁₂H₁₅Hf* + H*, by C–H scission", "doubts": ["Some of these results are doubtful; see the notes after them."], "sort": "scission of one of its C–H bonds", "lengths_at_its_top_Å": {"C–H, parting": 1.7}, "bader_charge_of_the_gas's_atoms_at_its_end_e": -0.74, "reaction_energy_eV": {"r²SCAN+rVV10": -0.82, "rev-vdW-DF2": -0.26, "optB88-vdW": -0.34, "spread": "0.56 eV (68%)"}, "vibrations": "calculated", "log10_prefactor_per_second_at_250_C": 12.9, "notes_on_the_results": {"doubts": ["By r²SCAN+rVV10 at 250 °C its H could return within a second, so its rate holds only if that H is carried off.", "Its reaction energy is that of a lower form of the product, to which no way was calculated."]}}, "other_reactions": [{"equation": "HfCp₂Me₂ → HfC₁₁H₁₃* + CH₃*", "doubts": ["Some of these results are doubtful; see the notes after them."], "r²SCAN+rVV10": {"reaction_energy_eV": -0.92}, "notes_on_the_results": {"doubts": ["Its top is a constrained structure, and no saddle.", "At 250 °C its product mostly falls back.", "On its path the molecule comes near its periodic image, so the values include that contact."]}}, {"equation": "HfCp₂Me₂ → Hf(C₅H₅)₂Me* + Me*", "doubts": ["Its top is the highest structure on the lowest way through all that DFT's search calculated, and may be no true saddle.", "Some of these results are doubtful; see the notes after them."], "r²SCAN+rVV10": {"reaction_energy_eV": -0.95}, "notes_on_the_results": {"doubts": ["At 250 °C its product mostly falls back.", "Its top has no imaginary vibration among the atoms that were moved, so it's very flat, or needs more of the face to move."]}}, {"equation": "HfCp₂Me₂ → Hf(C₅H₅)Me₂* + C₅H₅*", "doubts": ["Some of these results are doubtful; see the notes after them."], "r²SCAN+rVV10": {"reaction_energy_eV": -0.96}, "notes_on_the_results": {"doubts": ["At 250 °C its product mostly falls back.", "On its path the molecule comes near its periodic image, so the values include that contact."]}}]}, "SiO₂": {"cell": "1.45 nm², 101 atoms before the gas, 1×1 k-points and 540 eV", "whole_molecule": {"held_by": "no bond or hydrogen bond, going by distances", "shortest_distances_Å": {"its C to the face's H": 2.1}, "bader_charge_of_the_bound_molecule_e": 0.06, "binding_energy_eV": {"r²SCAN+rVV10": -1.2, "rev-vdW-DF2": -1.09, "optB88-vdW": -1.44, "HSE06-D3(BJ)": -1.35, "ωB97M-V": -1.3, "spread": "0.35 eV (29%)"}, "vibrations": "calculated", "desorption": {"log10_prefactor_per_second_at_250_C": 18.1, "log10_rate_constant_per_second": {"r²SCAN+rVV10": [5.3, 7.8, 9.4], "rev-vdW-DF2": [6.6, 8.9, 10.3], "optB88-vdW": [2.4, 5.5, 7.5], "HSE06-D3(BJ)": [3.4, 6.3, 8.2], "ωB97M-V": [4.1, 6.8, 8.6], "spread": [4.2, 3.4, 2.8]}}}, "fastest_reaction_by_r²SCAN+rVV10_at_250_C": {"equation": "O–H* + HfCp₂Me₂ → O–Hf(C₅H₅)₂Me* + CH₄", "doubts": ["Some of these results are doubtful; see the notes after them."], "sort": "exchange of its Me with the face's O–H", "lengths_at_its_top_Å": {"O–H, parting": 1.31, "Hf–C, parting": 2.43, "H–C, forming": 1.32, "Hf–O, forming": 3.58}, "reaction_energy_with_the_by_product_in_the_gas_eV": {"r²SCAN+rVV10": -2.51, "rev-vdW-DF2": -2.42, "optB88-vdW": -2.74, "HSE06-D3(BJ)": -2.58, "ωB97M-V": -2.59, "spread": "0.32 eV (13%)"}, "desorption_barrier_of_the_by_product_eV": {"r²SCAN+rVV10": 0.16, "rev-vdW-DF2": 0.15, "optB88-vdW": 0.22, "HSE06-D3(BJ)": 0.18, "ωB97M-V": 0.18, "spread": "0.07 eV (44%)"}, "vibrations": "calculated", "log10_prefactor_per_second_at_250_C": 12.4, "notes_on_the_results": {"doubts": ["Another proposed path, which might be lower, came to nothing in DFT."]}}, "other_reactions": [{"equation": "O–H* + HfCp₂Me₂ → O–Hf(C₅H₅)Me₂* + CpH", "doubts": ["Some of these results are doubtful; see the notes after them."], "r²SCAN+rVV10": {"reaction_energy_with_the_by_product_in_the_gas_eV": -0.49}, "notes_on_the_results": {"doubts": ["Its saddle is very loose, or another motion's."]}}]}}, "inhibitor_on_the_clean_surfaces": {"Cu(111)": {"cell": "1.48 nm², 108 atoms before the gas, 3×3 k-points and 540 eV", "whole_molecule": {"held_by": "1 bond between its O and the face's Cu", "shortest_distances_Å": {"its O to the face's Cu": 2.03}, "bader_charge_of_the_bound_molecule_e": -0.06, "binding_energy_eV": {"r²SCAN+rVV10": -1.35, "rev-vdW-DF2": -1.03, "optB88-vdW": -1.18, "spread": "0.32 eV (24%)"}, "vibrations": "calculated", "desorption": {"log10_prefactor_per_second_at_250_C": 18.6, "log10_rate_constant_per_second": {"r²SCAN+rVV10": [3.2, 6.1, 8.1], "rev-vdW-DF2": [7.0, 9.2, 10.7], "optB88-vdW": [5.2, 7.8, 9.5], "spread": [3.8, 3.1, 2.6]}}}, "fastest_reaction_by_r²SCAN+rVV10_at_250_C": {"equation": "BuPO₃H₂ → O₂P(OH)Bu* + H*, by O–H scission", "doubts": ["Some of these results are doubtful; see the notes after them."], "sort": "scission of its O–H bond", "lengths_at_its_top_Å": {"O–H, parting": 1.41}, "bader_charge_of_the_gas's_atoms_at_its_end_e": -0.98, "reaction_energy_eV": {"r²SCAN+rVV10": -1.81, "rev-vdW-DF2": -1.18, "optB88-vdW": -1.32, "spread": "0.63 eV (35%)"}, "vibrations": "calculated", "log10_prefactor_per_second_at_250_C": 13.1, "notes_on_the_results": {"doubts": ["By r²SCAN+rVV10 at 250 °C its H could return within a second, so its rate holds only if that H is carried off.", "Its reaction energy is that of a lower form of the product, to which no way was calculated."]}}, "other_reactions": [{"equation": "BuPO₃H₂ → C₄H₁₀O₃P* + H*, by C–H scission", "doubts": ["Some of these results are doubtful; see the notes after them."], "r²SCAN+rVV10": {"reaction_energy_eV": -0.74}, "notes_on_the_results": {"doubts": ["Its reaction energy is that of a lower form of the product, to which no way was calculated."]}}]}, "SiO₂": {"cell": "1.45 nm², 101 atoms before the gas, 1×1 k-points and 540 eV", "whole_molecule": {"held_by": "2 hydrogen bonds between its O and the face's H and 2 hydrogen bonds between its H and the face's O", "shortest_distances_Å": {"its O to the face's H": 1.61, "its H to the face's O": 1.77}, "bader_charge_of_the_bound_molecule_e": 0.02, "binding_energy_eV": {"r²SCAN+rVV10": -1.62, "rev-vdW-DF2": -1.52, "optB88-vdW": -1.73, "HSE06-D3(BJ)": -1.7, "ωB97M-V": -1.57, "spread": "0.21 eV (13%)"}, "vibrations": "calculated", "desorption": {"log10_prefactor_per_second_at_250_C": 20.7, "log10_rate_constant_per_second": {"r²SCAN+rVV10": [2.3, 5.8, 8.2], "rev-vdW-DF2": [3.5, 6.8, 9.0], "optB88-vdW": [1.0, 4.8, 7.3], "HSE06-D3(BJ)": [1.3, 5.0, 7.5], "ωB97M-V": [2.9, 6.3, 8.6], "spread": [2.5, 2.0, 1.7]}}}, "fastest_reaction_by_r²SCAN+rVV10_at_250_C": {"equation": "OH* + BuPO₃H₂ → O₂P(OH)Bu* + H₂O", "sort": "condensation of its O–H with the face's O–H group", "lengths_at_its_top_Å": {"O–H, parting": 1.57, "Si–O, parting": 2.0, "H–O, forming": 1.0, "Si–O, forming": 1.71}, "reaction_energy_with_the_by_product_in_the_gas_eV": {"r²SCAN+rVV10": -0.85, "rev-vdW-DF2": -0.8, "optB88-vdW": -0.96, "HSE06-D3(BJ)": -0.97, "ωB97M-V": -0.88, "spread": "0.17 eV (20%)"}, "the_same_with_the_product_settled_to_a_lower_form_which_the_rates_do_not_use_eV": {"r²SCAN+rVV10": -1.06, "rev-vdW-DF2": -1.01, "optB88-vdW": -1.19, "HSE06-D3(BJ)": -1.18, "ωB97M-V": -1.04, "spread": "0.18 eV (17%)"}, "desorption_barrier_of_the_by_product_eV": {"r²SCAN+rVV10": 0.46, "rev-vdW-DF2": 0.36, "optB88-vdW": 0.41, "HSE06-D3(BJ)": 0.38, "ωB97M-V": 0.41, "spread": "0.10 eV (22%)"}, "vibrations": "calculated", "log10_prefactor_per_second_at_250_C": 12.1}, "other_reactions": [{"equation": "BuPO₃H₂ → O₂P(OH)Bu* + H*, by O–H scission, opening one of the face's Si–O bonds", "doubts": ["Some of these results are doubtful; see the notes after them."], "r²SCAN+rVV10": {"reaction_energy_eV": -1.45}, "notes_on_the_results": {"doubts": ["At 250 °C its product mostly falls back.", "Its top has no imaginary vibration among the atoms that were moved, so it's very flat, or needs more of the face to move.", "Its reaction energy is that of a lower form of the product, to which no way was calculated."]}}]}}, "inhibitor_layers": {"Cu(111)": {"form": "a layer of PC₄H₁₀O₃ from BuPO₃H₂, held by O–Cu bonds (BuPO₃H₂ → PC₄H₁₀O₃* + ½ H₂)", "molecules_in_the_cell": 8, "molecules_per_nm2": 5.4, "height_Å": 8.6, "bonds_to_the_face": {"O–Cu": {"for_each_molecule": 2.2, "mean_Å": 2.08}}, "share_of_the_face_hidden_from_above": 1.0, "widest_opening_from_above_Å": 0.0, "widest_opening_with_one_missing_Å": 1.6, "energy_of_adding_the_first_eV": {"r²SCAN+rVV10": -1.5, "rev-vdW-DF2": -1.01, "optB88-vdW": -1.19, "spread": "0.49 eV (33%)"}, "loss_by_heat": {"equation": "C₄H₁₀O₃P* → C₄H₁₀O₂P* + O*", "doubts": ["An acid's layer on a metal may also decompose by C–H scission, which wasn't searched, and so may go far sooner than this.", "Some of these results are doubtful; see the notes after them."], "reaction_energy_eV": {"r²SCAN+rVV10": 2.04, "rev-vdW-DF2": 2.04, "optB88-vdW": 2.11, "spread": "0.07 eV (3%)"}, "vibrations": "calculated and estimated", "notes_on_the_results": {"doubts": ["By r²SCAN+rVV10 at 250 °C its product mostly falls back, so its rate of crossing is an upper limit on its decomposing by this path.", "In C₄H₁₀O₃P* → C₄H₁₀O₂P* + O* nothing was followed to the gas. Its products lie where the path ended, which may be far above their lowest places. So the molecule may decompose nearly as fast as it crosses that top.", "At the top of C₄H₁₀O₃P* → C₄H₉* + HO₃P* one of the face's Cu atoms is pulled 2.8 Å out of it. The top's energy includes that, so it isn't the reaction's on a flat face."]}}, "loss_by_H₂O": {"equation": "C₄H₁₀O₃P* + H₂O → BuPO₃H₂ + OH*", "doubts": ["Some of these results are doubtful; see the notes after them."], "note": "In r²SCAN+rVV10 its top is crossed far faster than this, and the rate is set by the escape of what leaves.", "reaction_energy_with_the_by_product_adsorbed_eV": {"r²SCAN+rVV10": 0.1, "rev-vdW-DF2": 0.28, "optB88-vdW": 0.27, "spread": "0.18 eV (180%)"}, "vibrations": "calculated", "notes_on_the_results": {"doubts": ["This is of H₂O's binding. The face has rearranged under the bound molecule, in that 2 of its Cu–O bonds parted. The binding includes that, and no barrier to it was searched for.", "The layer is crowded, in that its weakest molecule gains 0.6 eV less than a lone one in r²SCAN+rVV10. Any one molecule's loss can relieve that, so a fast loss may only thin the layer."]}}}, "SiO₂": {"form": "a layer of PC₄H₁₀O₃ from BuPO₃H₂, held by O–Si bonds, in place of some of the face's OH (BuPO₃H₂ + OH* → PC₄H₁₀O₃* + H₂O)", "molecules_in_the_cell": 5, "molecules_per_nm2": 3.4, "height_Å": 6.0, "bonds_to_the_face": {"O–Si": {"for_each_molecule": 1.0, "mean_Å": 1.62}}, "hydrogen_bonds": {"the face's O–H to its O": {"for_each_molecule": 0.2, "mean_Å": 1.59}, "its O–H to the face's O": {"for_each_molecule": 0.2, "mean_Å": 1.89}}, "share_of_the_face_hidden_from_above": 0.88, "widest_opening_from_above_Å": 2.2, "widest_opening_with_one_missing_Å": 2.9, "face's_protons_left_in_the_cell": {"O–H": 1}, "energy_of_adding_the_first_eV": {"r²SCAN+rVV10": -1.03, "rev-vdW-DF2": -1.0, "optB88-vdW": -1.17, "HSE06-D3(BJ)": -1.16, "ωB97M-V": -1.01, "spread": "0.17 eV (17%)"}, "loss_by_heat": {"equation": "C₄H₁₀O₃P* + H* → BuPO₃H₂", "doubts": ["Some of these results are doubtful; see the notes after them."], "note": "In r²SCAN+rVV10 its top is crossed far faster than this, and the rate is set by the escape of what leaves.", "reaction_energy_with_the_by_product_in_the_gas_eV": {"r²SCAN+rVV10": 3.76, "rev-vdW-DF2": 3.46, "optB88-vdW": 3.73, "HSE06-D3(BJ)": 3.72, "ωB97M-V": 3.72, "spread": "0.30 eV (8%)"}, "vibrations": "calculated", "notes_on_the_results": {"doubts": ["The layer is crowded, in that its weakest molecule gains 0.4 eV less than a lone one in r²SCAN+rVV10. Any one molecule's loss can relieve that, so a fast loss may only thin the layer.", "At the end of the path of C₄H₁₀O₃P* + H* → BuPO₃H₂, what should leave has given a proton away, and is still bonded to the face's Si. So that state isn't the equation's products, and no energy is given for those on the surface."]}}, "loss_by_H₂O": {"equation": "C₄H₁₀O₃P* + H₂O → BuPO₃H₂ + OH*", "doubts": ["Some of these results are doubtful; see the notes after them."], "vibrations": "calculated", "notes_on_the_results": {"doubts": ["One of its bonds parts where no saddle was located, so its saddle is that of another stage.", "The layer is crowded, in that its weakest molecule gains 0.4 eV less than a lone one in r²SCAN+rVV10. Any one molecule's loss can relieve that, so a fast loss may only thin the layer."]}}}}, "precursor_on_a_full_layer": {"Cu(111)": {"cell": "1.48 nm², with 252 atoms in the slab and its layer, 2×2 k-points and a cutoff of 540 eV", "not_searched": ["The clean face's reaction HfCp₂Me₂ → C₁₂H₁₅Hf* + H*, by C–H scission wasn't searched here.", "The clean face's reaction HfCp₂Me₂ → Hf(C₅H₅)Me₂* + C₅H₅* wasn't searched here."], "whole_molecule": {"held_by": "no bond or hydrogen bond, going by distances", "shortest_distances_Å": {"its H to an inhibitor's H": 2.26}, "height_of_its_Hf_above_the_undisturbed_layer's_highest_heavy_atom_Å": 3.9, "bader_charge_of_the_bound_molecule_e": 0.01, "binding_energy_eV": {"r²SCAN+rVV10": -0.46, "rev-vdW-DF2": -0.4, "optB88-vdW": -0.63, "spread": "0.23 eV (50%)"}, "vibrations": "estimated", "desorption": {"log10_rate_constant_per_second": {"r²SCAN+rVV10": ["at once", "at once", "at once"], "rev-vdW-DF2": ["at once", "at once", "at once"], "optB88-vdW": [11.6, 12.8, "at once"]}}}}, "SiO₂": {"cell": "1.45 nm², with 181 atoms in the slab and its layer, 1×1 k-points and a cutoff of 540 eV", "not_searched": ["The clean face's reaction O–H* + HfCp₂Me₂ → O–Hf(C₅H₅)Me₂* + CpH wasn't searched here."], "whole_molecule": {"held_by": "no bond or hydrogen bond, going by distances", "shortest_distances_Å": {"its H to an inhibitor's O": 2.42}, "height_of_its_Hf_above_the_undisturbed_layer's_highest_heavy_atom_Å": 0.5, "bader_charge_of_the_bound_molecule_e": 0.02, "binding_energy_eV": {"r²SCAN+rVV10": -0.83, "rev-vdW-DF2": -0.77, "optB88-vdW": -1.1, "HSE06-D3(BJ)": -0.85, "ωB97M-V": -0.98, "spread": "0.33 eV (40%)"}, "vibrations": "estimated", "desorption": {"log10_prefactor_per_second_at_250_C": 17.8, "log10_rate_constant_per_second": {"r²SCAN+rVV10": [10.5, 11.9, 12.8], "rev-vdW-DF2": [11.2, 12.5, "at once"], "optB88-vdW": [7.3, 9.3, 10.7], "HSE06-D3(BJ)": [10.3, 11.7, 12.7], "ωB97M-V": [8.7, 10.5, 11.6], "spread": [3.9, 3.2, null]}}}, "fastest_reaction_by_r²SCAN+rVV10_at_250_C": {"equation": "[C₄H₉O₃P]H* + HfCp₂Me₂ → [C₄H₉O₃P]Hf(C₅H₅)₂Me* + CH₄, where the inhibitor's group is in square brackets", "sort": "an attack at the inhibitor's own O–H", "lengths_at_its_top_Å": {"O–H, parting": 1.17, "Hf–C, parting": 2.33, "H–C, forming": 1.46, "Hf–O, forming": 3.24}, "reaction_energy_with_the_by_product_in_the_gas_eV": {"r²SCAN+rVV10": -2.11, "rev-vdW-DF2": -1.96, "optB88-vdW": -2.35, "HSE06-D3(BJ)": -2.13, "ωB97M-V": -2.3, "spread": "0.39 eV (18%)"}, "desorption_barrier_of_the_by_product_eV": "The products lie under 0.1 eV higher apart than where the path ended, which may be a strained state.", "vibrations": "calculated and estimated", "log10_prefactor_per_second_at_250_C": 12.3}}}, "precursor_on_a_layer_with_one_molecule_missing": {"Cu(111)": {"cell": "1.48 nm², with 234 atoms in the slab and its layer, 2×2 k-points and a cutoff of 540 eV", "not_searched": ["The clean face's reaction HfCp₂Me₂ → C₁₂H₁₅Hf* + H*, by C–H scission wasn't searched here.", "The clean face's reaction HfCp₂Me₂ → Hf(C₅H₅)Me₂* + C₅H₅* wasn't searched here.", "The products of scission of its Hf–Me bond didn't keep their bonds as DFT relaxed them."], "whole_molecule": {"held_by": "no bond or hydrogen bond, going by distances", "shortest_distances_Å": {"its H to an inhibitor's H": 2.27}, "height_of_its_Hf_above_the_undisturbed_layer's_highest_heavy_atom_Å": 3.5, "bader_charge_of_the_bound_molecule_e": 0.0, "binding_energy_eV": {"r²SCAN+rVV10": -0.53, "rev-vdW-DF2": -0.44, "optB88-vdW": -0.67, "spread": "0.23 eV (43%)"}, "vibrations": "estimated", "desorption": {"log10_rate_constant_per_second": {"r²SCAN+rVV10": [12.9, "at once", "at once"], "rev-vdW-DF2": ["at once", "at once", "at once"], "optB88-vdW": [11.1, 12.4, "at once"]}}}, "notes_on_the_results": {"doubts": ["The search met a form of the layer that lies 0.76 eV below the one that it was given, and its energies count from that."]}}, "SiO₂": {"cell": "1.45 nm², with 165 atoms in the slab and its layer, 1×1 k-points and a cutoff of 540 eV", "not_searched": ["The clean face's reaction O–H* + HfCp₂Me₂ → O–Hf(C₅H₅)Me₂* + CpH wasn't searched here."], "whole_molecule": {"held_by": "no bond or hydrogen bond, going by distances", "shortest_distances_Å": {"its H to an inhibitor's O": 2.43}, "height_of_its_Hf_above_the_undisturbed_layer's_highest_heavy_atom_Å": -0.3, "bader_charge_of_the_bound_molecule_e": 0.01, "binding_energy_eV": {"r²SCAN+rVV10": -0.8, "rev-vdW-DF2": -0.76, "optB88-vdW": -1.14, "HSE06-D3(BJ)": -0.91, "ωB97M-V": -0.93, "spread": "0.38 eV (47%)"}, "vibrations": "estimated", "desorption": {"log10_prefactor_per_second_at_250_C": 17.8, "log10_rate_constant_per_second": {"r²SCAN+rVV10": [9.6, 11.2, 12.3], "rev-vdW-DF2": [10.0, 11.5, 12.5], "optB88-vdW": [5.5, 7.9, 9.5], "HSE06-D3(BJ)": [8.3, 10.1, 11.3], "ωB97M-V": [8.1, 9.9, 11.2], "spread": [4.5, 3.6, 3.0]}}}, "fastest_reaction_by_r²SCAN+rVV10_at_250_C": {"equation": "[C₄H₉O₃P]H* + HfCp₂Me₂ → [C₄H₉O₃P]Hf(C₅H₅)₂Me* + CH₄, where the inhibitor's group is in square brackets", "sort": "an attack at the inhibitor's own O–H", "lengths_at_its_top_Å": {"O–H, parting": 1.01, "Hf–C, parting": 2.41, "H–C, forming": 1.71, "Hf–O, forming": 2.45}, "reaction_energy_with_the_by_product_in_the_gas_eV": {"r²SCAN+rVV10": -2.59, "rev-vdW-DF2": -2.44, "optB88-vdW": -2.89, "HSE06-D3(BJ)": -2.61, "ωB97M-V": -2.74, "spread": "0.45 eV (17%)"}, "vibrations": "calculated and estimated", "log10_prefactor_per_second_at_250_C": 11.7}, "other_reactions": [{"equation": "O–H* + HfCp₂Me₂ → O–Hf(C₅H₅)₂Me* + CH₄", "doubts": ["Its way in between the inhibitors wasn't followed all the way from the gas, and may have a higher point."], "r²SCAN+rVV10": {"reaction_energy_with_the_by_product_in_the_gas_eV": -1.14}}]}}, "comparison": {"about": "These are calculated steps on ideal slabs, and no forecast of whether or where a film grows, even where the methods agree. A rule that we built on such steps called 22 of 50 published cases of selective deposition rightly (44%), where always saying “no selectivity” gets 25. What follows comes from the same states as the rates above. The precursor's uptake is how often an empty site gains it for at least a second. Where the bound molecule stays that long, every collision is assumed to count, less any that a calculated saddle before that state turns back. Otherwise it's the collisions times the chance of its likeliest reaction that leaves its central atom there. It has a range where a product can fall back or carry that atom off, or where the whole molecule, if it ignored its neighbours, would fill most sites but leaves within a second, as the further step that uses that state up takes a second or no time. Where r²SCAN+rVV10 has a by-product leave within that second, its calculated exit is the further step, and gives no range. By our own criterion the inhibitor stays where a lone molecule takes the layer's form within 100 s at 100 Pa, and then can't return to the gas within a second. A form that loses an H to a metal, or an acidic one to a bare metallic nitride's N or a metal's adsorbed O (whose hop to the metal is assumed), stays instead unless it's over 0.2 eV uphill in free energy, with that H adsorbed or gone as H₂ at 0.1 Pa, and always where we lack the H's energy. The layer is then taken to be complete, unless heat removes one of its molecules, or takes one over the top of a scission on a metal (other than a β hydrogen's), within a second, which may only thin it, and the precursor then has no rate. Nor has it where a form that wouldn't last crosses such a top, or loses one of two fragments other than H, sooner than it returns to the gas. Otherwise, where no form stays the surface is taken to be clean, though a few molecules may still break there, and where only another form does, whose layer wasn't calculated, the precursor has no rate. A layer is full by our own cut-off on what a further molecule gains, and a missing molecule's site is as it was before the inhibitor came. Further bonds, cross-links and reactions of a molecule's leftover ligands are left out, and only a few sorts of loss were searched. A form that has given off a by-product is assumed not to return, though on a hydroxylated oxide it might, by taking a neighbouring OH's proton.", "the_inhibitor's_fate": {"Cu(111)": {"note": "These leave out a possible way of decomposing, which wasn't searched.", "r²SCAN+rVV10": ["stays", "stays", "stays"], "rev-vdW-DF2": ["stays but may not fill its layer", "stays but may not fill its layer", "stays but may not fill its layer"], "optB88-vdW": ["stays", "stays", "stays but may not fill its layer"]}, "SiO₂": {"r²SCAN+rVV10": ["stays", "stays", "stays"], "rev-vdW-DF2": ["stays", "stays", "stays"], "optB88-vdW": ["stays", "stays", "stays"], "HSE06-D3(BJ)": ["stays", "stays", "stays"], "ωB97M-V": ["stays", "stays", "stays"]}}, "log10_of_the_precursor's_uptake_on_Cu(111)_over_that_on_SiO₂": {"without the inhibitor": {"r²SCAN+rVV10": ["-6.3 to -2.3", "-5.9 to -3.0", "-5.4 to -3.1"], "rev-vdW-DF2": ["-10.5 to -6.8", "-9.3 to -6.6", "-8.2 to -6.1"], "optB88-vdW": ["-9.4 to -5.5", "-8.5 to -5.6", "-7.8 to -5.6"], "spread": [4.5, 3.6, 3.0]}}, "at_250_C": {"the inhibitor": "By r²SCAN+rVV10, on Cu(111) the inhibitor stays, and on SiO₂ it stays. On Cu(111) the layer's form lasts only if the H that it loses is carried off. On Cu(111) the layer may decompose far sooner than calculated, by a scission that wasn't searched.", "without the inhibitor": "By r²SCAN+rVV10, on Cu(111) the precursor is taken up by reacting (HfCp₂Me₂ → C₁₂H₁₅Hf* + H*, by C–H scission), at about 10^-2 s⁻¹, or at very roughly 10^1 s⁻¹ if the product of another path (HfCp₂Me₂ → Hf(C₅H₅)₂Me* + Me*), which can fall back, is used up at once. On Cu(111) that holds only if the H that it loses doesn't return, which is unlikely unless it reacts further, as the step is uphill in free energy even with that H gone as H₂. On SiO₂ the precursor is taken up by reacting (O–H* + HfCp₂Me₂ → O–Hf(C₅H₅)₂Me* + CH₄), at about 10^4 s⁻¹. Its calculated uptake is at least tenfold faster on SiO₂ by all 3 methods."}}}